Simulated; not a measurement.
{"material": "amorphous Al₀.₈Zr₀.₂O₁.₆ on 3C-SiC", "family": "amorphous insulators on silicon, germanium and other cubic channels", "design": {"channel": "3C-SiC", "host": "Al", "guest": "Zr", "share": 0.2, "nitrogen": 0}, "what": "one cell of amorphous Al₀.₈Zr₀.₂O₁.₆", "formula": "Al36Zr9O72", "method": "Quenched from the melt with the learned potential PET-MAD, which also gave the vibrations, and relaxed with its cell in r²SCAN (our DFT code). The gap with vibrations is from one snapshot, so its difference from the gap at rest is noisy. A gap is at Γ. It passes over one filled level for every 20 anions, and up to as many empty ones that are spread over fewer than ten atoms. The number of empty levels that are passed over is 3 in r²SCAN, 1 in HSE06, and in dielectric-dependent PBE0 1 at rest and 0 in the snapshot. So those four gaps may not all end on the same level. With no empty level passed over in each, and the same filled ones, the gaps would be 4.33, 5.54, 7.07 and 7.02 eV. Our DFT code is version 0.2.0, and VASP is version 6.6.1, in our patched build r10. PET-MAD gives forces in two ways, as the gradient of its energy and by a quicker direct prediction, which needn't agree with it. This cell was quenched with the gradient, and the glasses in the method's own check against measurements with the direct forces. The optical permittivity is from r²SCAN in VASP.", "check_against_measurements": {"summary": "This method failed its check, against internal photoemission from one group on 12 channels and photoemission from seven groups on silicon. Between channels, a change in the insulator's conduction edge over the channel's valence edge was 0.68 eV off (root mean square), where 0.5 was allowed and predicting no change gives 0.70. A change of insulator was 0.69 eV off for electrons, against 0.64, and 0.87 for holes, against 0.92. Without silica, both were about twice as far off as predicting no change. Against internal photoemission, the conduction edges of insulators other than silica lay 0.5 eV too low on silicon, on average, and 0.5 eV too high on germanium. Barriers for holes were 0.7 eV too high on average, and Al₂O₃'s and HfO₂'s on silicon 0.9 to 2.3 eV too high. Nine of the alloy channels weren't compared, SiGe among them. The channel's gap, which the barrier for electrons subtracts, is unchecked, as are the density, the permittivity and the bonds.", "properties": {}}, "caveats": ["By our own rule, a cell is partly crystallised if its cations' strongest Bragg peak is over half a perfect crystal's. Glassy ones have 0.15 to 0.4 of it, and some lie between.", "The hybrid's gaps of these glasses can miss those of real films by about 2 eV either way. Silica's is 9.9 eV against a measured 8.9 (Afanas'ev and Stesmans, 2000)."], "quench_ps": 13.8, "partly_crystallised": false, "density_g_cm3": 3.534, "optical_permittivity_zz": 3.073, "gap_ev": {"r2scan": 4.759, "hse06": 5.706, "dielectric_dependent_pbe0": 7.222, "dielectric_dependent_pbe0_with_vibrations": 7.019}, "cations": {"Al": {"anions_around": 4.528, "median_bond_angstrom": 1.8}, "Zr": {"anions_around": 6.444, "median_bond_angstrom": 2.116}}, "largest_force_left_ev_angstrom": 0.041, "structure_from_learned_potential": {"lattice_angstrom": [[11.136, 0.0, 0.0], [0.0, 11.136, 0.0], [0.0, 0.0, 11.136]], "sites_fractional": [["O", 0.8723, 0.7961, 0.8805], ["O", 0.7961, 0.3241, 0.8049], ["O", 0.5324, 0.1267, 0.6386], ["O", 0.0507, 0.4886, 0.4302], ["Al", 0.2597, 0.2947, 0.3174], ["O", 0.9646, 0.4021, 0.6412], ["O", 0.4524, 0.9936, 0.1322], ["Al", 0.6384, 0.0335, 0.9057], ["Al", 0.77, 0.4706, 0.8707], ["Al", 0.991, 0.301, 0.2465], ["O", 0.7901, 0.7784, 0.1377], ["Al", 0.247, 0.3384, 0.8041], ["Al", 0.0179, 0.845, 0.8762], ["O", 0.2716, 0.0168, 0.7773], ["Al", 0.5408, 0.7735, 0.4249], ["O", 0.9529, 0.2637, 0.3978], ["Al", 0.0545, 0.4788, 0.0295], ["Al", 0.5083, 0.1971, 0.3091], ["Al", 0.3982, 0.746, 0.6017], ["Al", 0.9344, 0.7695, 0.4747], ["O", 0.2943, 0.2141, 0.8943], ["O", 0.4574, 0.4129, 0.0204], ["O", 0.1386, 0.2651, 0.2323], ["O", 0.7366, 0.0355, 0.7757], ["Al", 0.4753, 0.5026, 0.719], ["Al", 0.1959, 0.6659, 0.7464], ["O", 0.6703, 0.3078, 0.5532], ["O", 0.5376, 0.7599, 0.1507], ["O", 0.1835, 0.4078, 0.9591], ["O", 0.49, 0.317, 0.4035], ["O", 0.5079, 0.8612, 0.5639], ["Al", 0.3795, 0.3361, 0.5217], ["O", 0.2824, 0.4216, 0.4169], ["Zr", 0.223, 0.8184, 0.352], ["Zr", 0.412, 0.1395, 0.7732], ["O", 0.1092, 0.2761, 0.7486], ["Al", 0.7533, 0.7845, 0.9808], ["Al", 0.4127, 0.8446, 0.1023], ["O", 0.4899, 0.6625, 0.7081], ["O", 0.7145, 0.7835, 0.7092], ["O", 0.8011, 0.592, 0.7767], ["O", 0.6469, 0.6727, 0.9429], ["O", 0.4721, 0.458, 0.5707], ["O", 0.3523, 0.8159, 0.9614], ["O", 0.9104, 0.8663, 0.6235], ["Al", 0.3066, 0.0631, 0.4296], ["Zr", 0.1217, 0.9188, 0.6307], ["O", 0.6621, 0.912, 0.0044], ["O", 0.469, 0.0737, 0.4099], ["O", 0.185, 0.639, 0.3336], ["O", 0.052, 0.9783, 0.7985], ["O", 0.6029, 0.2278, 0.1839], ["Zr", 0.5944, 0.303, 0.0147], ["Al", 0.9189, 0.4986, 0.5194], ["Zr", 0.5486, 0.5787, 0.0915], ["O", 0.2716, 0.9401, 0.5176], ["Zr", 0.1329, 0.1113, 0.895], ["O", 0.2073, 0.0502, 0.058], ["O", 0.2745, 0.8043, 0.1722], ["O", 0.1162, 0.8236, 0.9928], ["O", 0.3365, 0.2777, 0.669], ["Al", 0.2267, 0.7091, 0.0373], ["Al", 0.3207, 0.0719, 0.1669], ["O", 0.0559, 0.7433, 0.7505], ["Al", 0.9625, 0.3436, 0.8028], ["O", 0.8995, 0.6465, 0.5686], ["O", 0.984, 0.0148, 0.0194], ["O", 0.944, 0.4606, 0.9144], ["O", 0.7333, 0.14, 0.0123], ["O", 0.8648, 0.1923, 0.5954], ["O", 0.8563, 0.8752, 0.3835], ["O", 0.75, 0.9974, 0.2127], ["O", 0.7311, 0.1566, 0.3624], ["O", 0.3804, 0.737, 0.4359], ["Al", 0.8931, 0.1426, 0.0174], ["Al", 0.904, 0.8077, 0.245], ["Al", 0.3177, 0.499, 0.9603], ["Al", 0.0983, 0.938, 0.1009], ["O", 0.2234, 0.6248, 0.8933], ["O", 0.3539, 0.457, 0.8082], ["Al", 0.7667, 0.9245, 0.6641], ["Al", 0.7431, 0.1518, 0.1961], ["O", 0.7967, 0.4358, 0.4328], ["Al", 0.0506, 0.5764, 0.2631], ["O", 0.3678, 0.2104, 0.2308], ["Al", 0.645, 0.6543, 0.7773], ["O", 0.2547, 0.0026, 0.2951], ["O", 0.6101, 0.4865, 0.7965], ["O", 0.3663, 0.607, 0.0674], ["Al", 0.1968, 0.5464, 0.4622], ["Zr", 0.6094, 0.4707, 0.4288], ["O", 0.9901, 0.4455, 0.1806], ["Al", 0.3614, 0.8909, 0.8294], ["O", 0.2344, 0.5987, 0.6076], ["O", 0.5824, 0.5086, 0.2484], ["Zr", 0.7074, 0.2105, 0.6939], ["O", 0.6132, 0.642, 0.4613], ["O", 0.8873, 0.2129, 0.1624], ["O", 0.0784, 0.0769, 0.5722], ["O", 0.7037, 0.9956, 0.5344], ["Al", 0.6514, 0.8772, 0.1705], ["O", 0.9411, 0.6762, 0.3239], ["O", 0.089, 0.8088, 0.4836], ["O", 0.7003, 0.442, 0.0164], ["Al", 0.7991, 0.2683, 0.4602], ["O", 0.5699, 0.1956, 0.8643], ["Al", 0.8774, 0.7185, 0.7166], ["Al", 0.5454, 0.0106, 0.5356], ["O", 0.1086, 0.6108, 0.1056], ["O", 0.292, 0.7979, 0.7135], ["O", 0.2592, 0.2104, 0.458], ["Zr", 0.0439, 0.2447, 0.5579], ["O", 0.4938, 0.9785, 0.8374], ["O", 0.0472, 0.8738, 0.2312], ["O", 0.6154, 0.8799, 0.3363], ["O", 0.9822, 0.219, 0.9145], ["Al", 0.7417, 0.9833, 0.3768]]}, "structure_after_r2scan": {"lattice_angstrom": [[10.961, -0.118, -0.105], [-0.118, 11.582, 0.027], [-0.105, 0.027, 10.899]], "sites_fractional": [["O", 0.8696, 0.8003, 0.882], ["O", 0.7903, 0.3262, 0.8063], ["O", 0.5293, 0.1168, 0.6347], ["O", 0.0475, 0.5015, 0.4314], ["Al", 0.2736, 0.2877, 0.313], ["O", 0.9674, 0.4007, 0.6441], ["O", 0.4738, 0.9664, 0.142], ["Al", 0.6434, 0.0335, 0.9074], ["Al", 0.7743, 0.4715, 0.8686], ["Al", 0.9946, 0.3037, 0.2465], ["O", 0.7903, 0.7957, 0.1401], ["Al", 0.2476, 0.3359, 0.8104], ["Al", 0.019, 0.8423, 0.8753], ["O", 0.2688, 0.0189, 0.7712], ["Al", 0.5421, 0.7643, 0.4341], ["O", 0.9479, 0.2753, 0.3989], ["Al", 0.0545, 0.4773, 0.0319], ["Al", 0.5284, 0.2039, 0.3124], ["Al", 0.3911, 0.7413, 0.6061], ["Al", 0.9374, 0.7622, 0.4754], ["O", 0.2966, 0.2139, 0.8976], ["O", 0.4537, 0.425, 0.0184], ["O", 0.1432, 0.2685, 0.2294], ["O", 0.7343, 0.0321, 0.771], ["Al", 0.4699, 0.5045, 0.7174], ["Al", 0.1935, 0.6743, 0.744], ["O", 0.6599, 0.3087, 0.5598], ["O", 0.5425, 0.7526, 0.1487], ["O", 0.1831, 0.4088, 0.9614], ["O", 0.4742, 0.3226, 0.3913], ["O", 0.5085, 0.8575, 0.5697], ["Al", 0.3748, 0.3342, 0.5222], ["O", 0.2672, 0.4128, 0.4243], ["Zr", 0.223, 0.8166, 0.354], ["Zr", 0.4097, 0.1412, 0.7696], ["O", 0.1092, 0.271, 0.7481], ["Al", 0.7493, 0.7893, 0.9832], ["Al", 0.4141, 0.8271, 0.1], ["O", 0.4862, 0.6583, 0.7094], ["O", 0.7122, 0.7805, 0.7066], ["O", 0.8013, 0.596, 0.7813], ["O", 0.6451, 0.6766, 0.9439], ["O", 0.4658, 0.4575, 0.5681], ["O", 0.3518, 0.8118, 0.955], ["O", 0.9086, 0.8632, 0.6226], ["Al", 0.3121, 0.0639, 0.4176], ["Zr", 0.1213, 0.9266, 0.6283], ["O", 0.6602, 0.9114, 0.0007], ["O", 0.4777, 0.0719, 0.4027], ["O", 0.1892, 0.6399, 0.3341], ["O", 0.0515, 0.9749, 0.8039], ["O", 0.5905, 0.2267, 0.155], ["Zr", 0.5876, 0.3196, 0.9994], ["Al", 0.9207, 0.501, 0.5275], ["Zr", 0.5507, 0.5814, 0.0913], ["O", 0.2714, 0.9472, 0.511], ["Zr", 0.1349, 0.108, 0.8997], ["O", 0.2388, 0.0325, 0.044], ["O", 0.2729, 0.8008, 0.1696], ["O", 0.1133, 0.8226, 0.9983], ["O", 0.3393, 0.2796, 0.6723], ["Al", 0.2195, 0.7061, 0.0362], ["Al", 0.3479, 0.0573, 0.1629], ["O", 0.0525, 0.7448, 0.7518], ["Al", 0.9611, 0.3384, 0.8052], ["O", 0.9009, 0.6453, 0.5722], ["O", 0.0113, 0.0307, 0.0389], ["O", 0.9441, 0.4546, 0.9134], ["O", 0.7412, 0.1271, 0.0105], ["O", 0.8596, 0.1981, 0.5934], ["O", 0.865, 0.8676, 0.3814], ["O", 0.7292, 0.0126, 0.2303], ["O", 0.6996, 0.2064, 0.3473], ["O", 0.3803, 0.7373, 0.4376], ["Al", 0.9018, 0.1391, 0.0253], ["Al", 0.9124, 0.8035, 0.2418], ["Al", 0.3131, 0.5063, 0.9576], ["Al", 0.1236, 0.935, 0.1095], ["O", 0.2166, 0.6243, 0.8909], ["O", 0.3456, 0.4597, 0.8044], ["Al", 0.7652, 0.9202, 0.6654], ["Al", 0.7344, 0.1599, 0.1893], ["O", 0.7925, 0.4418, 0.4439], ["Al", 0.0486, 0.5752, 0.2674], ["O", 0.3755, 0.193, 0.2298], ["Al", 0.6436, 0.6534, 0.7786], ["O", 0.2598, 0.9943, 0.2826], ["O", 0.6073, 0.4888, 0.7983], ["O", 0.3638, 0.6111, 0.0672], ["Al", 0.2016, 0.546, 0.462], ["Zr", 0.6048, 0.473, 0.4316], ["O", 0.9919, 0.4443, 0.184], ["Al", 0.3591, 0.8996, 0.8308], ["O", 0.2448, 0.6132, 0.6053], ["O", 0.5822, 0.5106, 0.2509], ["Zr", 0.702, 0.208, 0.6953], ["O", 0.6123, 0.6369, 0.4707], ["O", 0.8865, 0.2143, 0.1654], ["O", 0.0714, 0.0769, 0.5693], ["O", 0.7057, 0.9928, 0.5286], ["Al", 0.6344, 0.8901, 0.1678], ["O", 0.9413, 0.676, 0.3215], ["O", 0.0929, 0.8056, 0.49], ["O", 0.7027, 0.4498, 0.0178], ["Al", 0.7906, 0.2826, 0.4596], ["O", 0.5725, 0.2024, 0.8558], ["Al", 0.8749, 0.7201, 0.7179], ["Al", 0.5427, 0.0025, 0.5331], ["O", 0.1027, 0.6095, 0.1045], ["O", 0.2893, 0.8053, 0.7138], ["O", 0.2665, 0.2035, 0.455], ["Zr", 0.0402, 0.2404, 0.5596], ["O", 0.4894, 0.9909, 0.8481], ["O", 0.0576, 0.8687, 0.2359], ["O", 0.6149, 0.8618, 0.3387], ["O", 0.9813, 0.2137, 0.9129], ["Al", 0.7402, 0.9528, 0.3786]]}, "run_times": ["r²SCAN and HSE06 on the channel's crystal in our DFT code (8 atoms): 9 s on 16 vCPUs (AMD EPYC).", "melt and quench of the insulator on the channel with PET-MAD, 10 runs (241 atoms): 637 to 1,521 s each on 16 vCPUs (AMD EPYC, Intel Xeon).", "r²SCAN relaxation of the stack in our DFT code, 10 runs (241 atoms): 61 to 133 s each on 16 vCPUs (AMD EPYC, Intel Xeon).", "melt, quench and vibrations of the glass with PET-MAD, on its energy's gradient, 6 runs (117 atoms): 4,792 to 5,523 s each on 4 vCPUs (AMD EPYC).", "r²SCAN relaxation of the glass in our DFT code, 6 runs (117 atoms): 91 to 323 s each on 16 vCPUs (AMD EPYC, Intel Xeon).", "levels of the glass in our DFT code, once with HSE06 and twice with dielectric-dependent PBE0, 6 runs (117 atoms): 148 to 467 s each on 16 vCPUs (AMD EPYC, Intel Xeon)."]}